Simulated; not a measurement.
{"formula": "C7H6ClNO4S", "space_group": "P-1", "property": "electric field gradients and quadrupole couplings", "method": {"name": "r²SCAN+rVV10", "program": "dft", "known_error": "In our tests on 74 crystals, 83 quadrupole couplings of various elements lay typically 10% from the measured ones, and within 25% four times in five, though small ones can be far off."}, "notes": ["The gradients are for atoms at rest. Vzz is the tensor's principal value of largest size. A coupling is the size of eQVzz/h, for the isotope's tabulated quadrupole moment Q (Stone, IAEA, INDC(NDS)-0833, 2021). A site's number counts its element's sites in the structure's order.", "Our tests had no ²H, and no ¹⁴N in a molecule. Where water or a CH₃, NH₃ or NH₄ group turns, a measured coupling is an average, and can be far smaller.", "The remaining notes are on the crystal's structure and ground state.", "In a crystal of molecules, the gap in r²SCAN+rVV10 was typically 35 to 45% narrower than by G₀W₀ in our tests."], "caution": "Some of these results are doubtful; see the notes after them.", "structure": {"cell": {"a": 6.814, "b": 8.124, "c": 8.625, "alpha": 89.23, "beta": 80.8, "gamma": 65}, "sites": [["C", "2i", 0.0152, 0.1106, 0.1626], ["C", "2i", 0.0443, 0.4349, 0.2174], ["C", "2i", 0.1274, 0.5955, 0.6982], ["C", "2i", 0.1432, 0.7558, 0.729], ["C", "2i", 0.1852, 0.1423, 0.0783], ["C", "2i", 0.1998, 0.3058, 0.1015], ["C", "2i", 0.3293, 0.8521, 0.4465], ["H", "2i", -0.0048, 1.0168, 0.8562], ["H", "2i", 0.1876, 0.984, 0.4579], ["H", "2i", 0.2461, 0.4934, 0.6102], ["H", "2i", 0.3058, 0.0419, -0.01], ["H", "2i", 0.3031, 0.7488, 0.3851], ["H", "2i", 0.4751, 0.8667, 0.3877], ["O", "2i", 0.047, 0.3169, 0.6142], ["O", "2i", 0.1435, 0.6703, 0.1563], ["O", "2i", 0.3852, 0.9331, 0.7228], ["O", "2i", 0.4371, 0.3922, 0.3765], ["N", "2i", 0.0483, 0.6079, 0.2558], ["S", "2i", 0.3778, 0.7847, 0.6369], ["Cl", "2i", 0.4136, 0.3325, 0.9878]], "relaxed_in": "r²SCAN+rVV10", "starting_structure": "a measured one from the Crystallography Open Database"}, "values": {"sites": {"C1": {"Vzz_1e21_V_per_m2": 3.77, "asymmetry": 0.23}, "C2": {"Vzz_1e21_V_per_m2": 2.45, "asymmetry": 0.9}, "C3": {"Vzz_1e21_V_per_m2": 3.64, "asymmetry": 0.39}, "C4": {"Vzz_1e21_V_per_m2": -1.93, "asymmetry": 0.23}, "C5": {"Vzz_1e21_V_per_m2": 2.73, "asymmetry": 0.41}, "C6": {"Vzz_1e21_V_per_m2": -3.19, "asymmetry": 0.24}, "C7": {"Vzz_1e21_V_per_m2": 2.2, "asymmetry": 0.12}, "H1": {"Vzz_1e21_V_per_m2": 2.76, "asymmetry": 0.05, "isotope": "2H", "quadrupole_coupling_size_MHz": 0.191, "highest_NQR_line_MHz": 0.145}, "H2": {"Vzz_1e21_V_per_m2": 2.78, "asymmetry": 0.04, "isotope": "2H", "quadrupole_coupling_size_MHz": 0.192, "highest_NQR_line_MHz": 0.146}, "H3": {"Vzz_1e21_V_per_m2": 2.7, "asymmetry": 0.06, "isotope": "2H", "quadrupole_coupling_size_MHz": 0.187, "highest_NQR_line_MHz": 0.143}, "H4": {"Vzz_1e21_V_per_m2": 2.78, "asymmetry": 0.08, "isotope": "2H", "quadrupole_coupling_size_MHz": 0.192, "highest_NQR_line_MHz": 0.148}, "H5": {"Vzz_1e21_V_per_m2": 2.75, "asymmetry": 0.04, "isotope": "2H", "quadrupole_coupling_size_MHz": 0.19, "highest_NQR_line_MHz": 0.144}, "H6": {"Vzz_1e21_V_per_m2": 2.66, "asymmetry": 0.04, "isotope": "2H", "quadrupole_coupling_size_MHz": 0.184, "highest_NQR_line_MHz": 0.14}, "O1": {"Vzz_1e21_V_per_m2": -22.2, "asymmetry": 0.66, "isotope": "17O", "quadrupole_coupling_size_MHz": 13.7, "highest_NQR_line_MHz": 3.85}, "O2": {"Vzz_1e21_V_per_m2": -22.4, "asymmetry": 0.64, "isotope": "17O", "quadrupole_coupling_size_MHz": 13.9, "highest_NQR_line_MHz": 3.9}, "O3": {"Vzz_1e21_V_per_m2": 12.2, "asymmetry": 0.15, "isotope": "17O", "quadrupole_coupling_size_MHz": 7.55, "highest_NQR_line_MHz": 2.25}, "O4": {"Vzz_1e21_V_per_m2": 12.2, "asymmetry": 0.16, "isotope": "17O", "quadrupole_coupling_size_MHz": 7.56, "highest_NQR_line_MHz": 2.26}, "N": {"Vzz_1e21_V_per_m2": -1.98, "asymmetry": 0.23, "isotope": "14N", "quadrupole_coupling_size_MHz": 0.979, "highest_NQR_line_MHz": 0.79}, "S": {"Vzz_1e21_V_per_m2": -1.74, "asymmetry": 0.38, "isotope": "33S", "quadrupole_coupling_size_MHz": 2.91, "highest_NQR_line_MHz": 1.49}, "Cl": {"Vzz_1e21_V_per_m2": 37.5, "asymmetry": 0.26, "Vzz_axis": "towards a neighbouring C", "isotope": "35Cl", "quadrupole_coupling_size_MHz": 74.0, "highest_NQR_line_MHz": 37.4}}}, "ground_state": {"method": "r²SCAN+rVV10", "program": "dft", "energy_above_hull_meV_per_atom": 441, "magnetic_order": "none"}, "notes_on_the_results": {"notes": ["By Löwdin's projections, Cl's p orbital along the axis of Vzz holds 1.23 electrons, and the two across it 1.92 each on average. These counts move charge from anions to cations, so they compare only between sites with like neighbours, and to about 0.03 electron. In our tests such counts followed large changes of a gradient, but not always those of about 10%.", "Where the asymmetry is near 1, Vzz's sign and axis say little.", "The remaining notes are on the crystal's structure and ground state.", "Its volume ends 6% smaller than in the measured structure from which it began. The calculation leaves out thermal and zero-point expansion."]}, "run_times": {"this_property": ["r²SCAN+rVV10 single point with electric field gradients (40 atoms, 120 k-points): 20 s on 16 vCPUs (AMD EPYC).", "r²SCAN+rVV10 single point (40 atoms, 120 k-points): 37 s on 16 vCPUs (AMD EPYC).", "Together these used 15 vCPU-minutes."]}}